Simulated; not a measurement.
{"formula": "VO(SeO3)", "space_group": "P2_1/c", "property": "orbital make-up of the electronic states", "method": {"name": "r²SCAN+U (U = 1 eV on V), with Löwdin's projections of the states", "program": "our DFT code", "known_error": "In our tests on eleven compounds of Cr to Ni, VASP's U, which acts on other orbitals than our DFT code's, gave the d states 1 to 9 points more of the valence edge, in one made the lowest empty state another band's, and moved the d states' centre up by up to 0.4 eV and the anion's p down by up to 0.6 in the five where those were compared, while another choice of orbitals often changes a share by 10 to 60% of itself."}, "notes": ["Our DFT code projects the states on free atoms' orbitals, made orthogonal by Löwdin's method, and our own script averages over energy, so counts and shares are approximate.", "A shell's centre is the mean energy of the middle 80% of its filled states, over all its element's atoms, and its marks are the means around their 10% and 90% points. Its count includes its share of the bonds, so a formally empty shell has one too.", "What a shell has below the lowest energy that is counted, as in the 2s bands of N, O and F, is left out, so its count can be short.", "Energies are from the valence-band top, and states are counted down to −12 eV. A shell may have gaps between its marks, so its centre is a mean and needn't be a level. Weight in a distant band can pull a mark far out, and the centre too.", "The U lowers the filled states of the shell that it acts on and raises the empty ones, so these figures depend on its size.", "The shares of the highest filled and the lowest empty state are means over any states that are degenerate with them. Those within 0.3 eV can differ, since a flatter band nearby can outweigh that state.", "The rest of the states lies in shells that aren't named, such as most elements' outer s, or in no orbital, as between the atoms. Most metals' empty p shells aren't projected on, so their neighbours' counts and shares take in part of that weight.", "These states are calculated without spin–orbit coupling, which would split Se 4p.", "The remaining notes are on the crystal's structure and ground state.", "r²SCAN+U can choose the wrong magnetic order, or give one to a crystal that really has none.", "A U can give moments to a compound with one d electron that really has none, as it does the metal SrVO₃, and VO₂, whose ions really pair."], "caution": "The crystal's structure or ground state is in some doubt; see the notes after the results.", "structure": {"cell": {"a": 3.958, "b": 9.815, "c": 8.063, "beta": 98.71}, "sites": [["V", "4e", 0.0284, 0.0039, 0.3051], ["Se", "4e", 0.1896, 0.7095, 0.5309], ["O", "4e", 0.0169, 0.1293, 0.5035], ["O", "4e", 0.1113, 0.1154, 0.8944], ["O", "4e", 0.1253, 0.6646, 0.3258], ["O", "4e", 0.4355, 0.5063, 0.805]], "relaxed_in": "r²SCAN+U (U = 1 eV on V)", "starting_structure": "a calculated one from the Materials Project"}, "values": {"filled_shells": {"V 3d": {"electrons_per_atom": 3.0, "centre_eV": -3.23, "lower_mark_eV": -6.1, "upper_mark_eV": -0.2}, "Se 4p": {"electrons_per_atom": 2.0, "centre_eV": -6.0, "lower_mark_eV": -7.5, "upper_mark_eV": -2.2}, "O 2p": {"electrons_per_atom": 4.7, "centre_eV": -3.87, "lower_mark_eV": -6.9, "upper_mark_eV": -1.9}}, "shares_within_0.3_eV_of_the_valence_band_top_percent": {"V 3d": 66, "O 2p": 28, "Se 4p": 3, "the rest": 2}, "shares_within_0.3_eV_of_the_conduction_band_bottom_percent": {"V 3d": 71, "O 2p": 21, "Se 4p": 5, "the rest": 4}, "shares_of_the_highest_filled_state_percent": {"V 3d": 60, "O 2p": 34, "Se 4p": 4, "the rest": 3}, "shares_of_the_lowest_empty_state_percent": {"V 3d": 72, "O 2p": 17, "Se 4p": 7, "the rest": 4}, "other_spins_edge_below_the_valence_band_top_eV": 1.05, "other_spins_edge_above_the_conduction_band_bottom_eV": 0.72, "top_and_bottom_have_opposite_spins": false}, "ground_state": {"method": "r²SCAN+U", "program": "our DFT code", "energy_above_hull_meV_per_atom": 8, "magnetic_order": "ferromagnetic", "kind_of_order_is_decided_in_this_method": false}, "notes_on_the_results": {"notes": ["The remaining notes are on the crystal's structure and ground state.", "The magnetic order is undecided, since the lowest states are too close to rank with confidence.", "The gap depends on the order: in r²SCAN+U and on the same k-points, another state, with opposed spins and no net moment, has a gap that is 0.18 eV wider.", "The electrons with a U may settle in several states, and this is the lowest that a search found in this cell."]}, "run_times": {"this_property": ["Our DFT code, r²SCAN+U single point with density of states (24 atoms, 84 k-points, 588-point k-mesh for the density of states, spin-polarised): 2.0 min on 16 vCPUs (AMD EPYC)."]}}